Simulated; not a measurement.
{"formula": "BaCu2Se2", "space_group": "Pnma", "property": "elastic stiffness", "method": {"name": "r²SCAN, from the stresses under strains of about 1% with the atoms relaxed, at 0 K", "program": "dft", "known_error": "In our tests of r²SCAN on semiconductors and insulators without moments, the bulk modulus was typically 6% from the measured one (167 crystals), and the shear modulus 4%, mostly too high (57)."}, "notes": ["The constants are the independent ones, in Voigt's notation, with x along a and y in the plane of a and b.", "The first three moduli are a polycrystal's, as Hill's means of Reuss's and Voigt's bounds, and they give the sound speeds and the Debye temperature. The hydrostatic bulk modulus is a single crystal's, in the limit of zero pressure. The minimum conductivity is Cahill's estimate of what vibrations alone would carry in the same solid fully disordered, at high temperature, and isn't the crystal's.", "An elastically stable crystal can still have unstable vibrations.", "The remaining notes are on the crystal's structure and ground state.", "r²SCAN puts Cu's and Ag's filled d levels too high, so such a compound's gap is typically 0.6 to 1.1 eV too narrow, and can close."], "structure": {"cell": {"a": 9.576, "b": 4.198, "c": 10.783}, "sites": [["Ba", "4c", 0.2414, 0.25, 0.1772], ["Cu", "4c", 0.0555, 0.25, 0.8885], ["Cu", "4c", 0.0783, 0.25, 0.4572], ["Se", "4c", 0.341, 0.25, 0.4608], ["Se", "4c", 0.4788, 0.25, 0.8309]], "relaxed_in": "r²SCAN", "starting_structure": "a measured one from the Crystallography Open Database"}, "values": {"bulk_modulus_GPa": 63.5, "shear_modulus_GPa": 30.7, "young_modulus_GPa": 79.4, "poisson_ratio": 0.29, "elastically_stable": true, "elastic_constants_GPa": {"C11": 83.5, "C12": 46.1, "C13": 47.1, "C22": 111, "C23": 38.3, "C33": 118, "C44": 30.5, "C55": 29.3, "C66": 36.9}, "density_g_per_cm3": 6.47, "hydrostatic_bulk_modulus_GPa": 63.0, "bulk_modulus_bounds_GPa": [63.0, 63.9], "shear_modulus_bounds_GPa": [30.1, 31.4], "universal_anisotropy_index": 0.23, "bulk_over_shear_modulus": 2.07, "young_moduli_along_x_y_z_GPa": [55.0, 83.5, 89.9], "linear_compressibilities_along_x_y_z_per_TPa": [7.07, 4.66, 4.13], "longitudinal_sound_speed_km_per_s": 4.02, "transverse_sound_speed_km_per_s": 2.18, "mean_sound_speed_km_per_s": 2.43, "debye_temperature_K": 260, "minimum_lattice_thermal_conductivity_W_per_m_K": 0.6}, "ground_state": {"method": "r²SCAN", "program": "dft", "energy_above_hull_meV_per_atom": 1, "magnetic_order": "none"}, "notes_on_the_results": {"notes": ["The remaining notes are on the crystal's structure and ground state.", "An estimate puts this formula's other structure higher. It rests on a stored DFT result in the DFT code's r²SCAN+D3, shifted by a fit to the scale of the DFT code's r²SCAN. Only the shift depends on a structure that a learned potential relaxed."]}, "run_times": {"this_property": ["r²SCAN relaxation in a fixed cell for the elastic constants, 6 runs (20 atoms, 126 k-points): from 68 s (2 steps) to 12 min (4 steps) on 4 vCPUs, summing to 28 min.", "r²SCAN relaxation in a fixed cell for the elastic constants (20 atoms, 126 k-points, 5 steps): 60 s on 16 vCPUs (AMD EPYC).", "Together these used 2.1 vCPU-hours."]}}